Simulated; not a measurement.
{"property": "how strain changes a hop's barrier", "host": "α-quartz", "formula": "SiO2", "defect": "an interstitial Hf", "symbol": "Hf_i", "method": "Plane-wave PAW DFT, in a supercell of 144 sites with one k-point away from Γ, Gaussian smearing of 0.01 eV and no symmetry, at 0 K and without vibrations, dispersion or spin–orbit coupling. The starts are the lowest form and the highest saddle of the lowest path for long-range travel that a search with elastic bands had found in r²SCAN, without strain and with an older build. r²SCAN relaxed the atoms to 0.005 eV/Å without strain, and to 0.01 at each strain of the series. The saddle, to twice those forces, came from a minimum-mode search that tested its curvature and order once but not its ends, and was mostly followed by relaxations across that mode and our own Newton steps along it. HSE06 and PBEsol each moved the atoms again, without strain. Each method has its own lattice and elastic constants, and its cutoff's middle is 570 eV in r²SCAN, 510 eV in HSE06 and 510 eV in PBEsol. Each relaxed cell was searched for lower electronic states. A strained one starts from the unstrained structure and magnetic order, so another form may come lower under strain. Dipoles come from the stress less the perfect supercell's, averaged over the defect's own symmetry. Charged formation energies have Kumagai and Oba's correction, with r²SCAN's static permittivity and its slope in the strain. Their dipoles take the band edge's own slope, in place of the program's estimated offset. A barrier is a plain difference of energies.", "known_error": "This kind missed its check against measurements. The main methods missed five measured migration volumes, all small, by 93% of their mean size on average. Only one was in a host with a gap, germanium, where r²SCAN has the right sign but over twice the size. No saddle's anisotropy was checked. A migration volume can depend on the supercell's size, mostly in oxides and Ge. In r²SCAN a larger supercell changed 13 of 77 migration volumes by over 10% and 0.5 Å³, with a median of 19% among those. Ten of them were among the 32 in oxides, and two among the five in Ge.", "definitions": "Strain and stress are positive in tension. The conventional cell's a lies along x and its b in the plane of x and y, and tensors are listed as xx, yy, zz, yz, xz and xy. The elastic dipole is minus the formation energy's slope in the strain, with the atoms' chemical potentials fixed. The relaxation volume is that energy's slope in the pressure, where 1 Å³ is 6.24 meV/GPa. It's the crystal's change of volume at a fixed number of sites. An atom's listed neighbours are only its nearest, and may leave out bonds that are over about a tenth longer. A charged defect's values depend on where its electrons go, and have the Fermi level tied to the valence band's top unless they name the conduction band. Where a strain splits either edge, dipoles and slopes take its mean. The barrier is the saddle's energy over the lowest form's, which needn't lie beside it, and leaves out the defect's formation. The migration dipole is the saddle's less the mean over the lowest form's orientations, and a positive migration volume means that pressure raises the barrier. Under biaxial strain the crystal is a film on the named plane with a free face, and under uniaxial stress a bar along the named direction with free sides, both by linear elasticity. Slopes are for the printed orientation under each equivalent plane or direction. The series takes at each sign the one that lowers the energy most, as if the defect could turn, and does so for the form and the saddle separately, so it gives the easiest copy of this hop, which needn't be enough for long-range travel. The barrier's slopes hold only while a strain splits the lowest form's orientations by less than kT.", "notes": ["In this host relaxation volumes, and the slopes that follow from them, can depend on the supercell's size. In r²SCAN a larger supercell changed 5 of 14 tested states' relaxation volumes in this host by 12 to 26%.", "In the search its energy depended noticeably on the supercell's size.", "Another saddle on the path lay within 0.15 eV of this one, and could become the highest under strain.", "Another form lay within 0.15 eV of the lowest, and could fall below it under strain.", "This charge needn't be the stable one at a given Fermi level.", "Without strain, one such path runs only along one line, or any equivalent one, and the search found none as low that spreads further."], "host_crystal": {"space_group": "P3_221", "a_b_c_Å": {"r²SCAN": [4.919, 4.919, 5.416], "HSE06": [4.982, 4.982, 5.467], "PBEsol": [4.949, 4.949, 5.441]}, "volume_per_atom_Å3": {"r²SCAN": 12.61, "HSE06": 13.06, "PBEsol": 12.82}, "bulk_modulus_GPa": {"r²SCAN": 38, "HSE06": 32, "PBEsol": 31}, "elastic_constants_in_r²SCAN_GPa": {"C11": 86, "C12": 9, "C13": 12, "C14": 18, "C24": -18, "C33": 106, "C44": 59, "C56": 18, "C66": 39}, "band_gap_eV": {"r²SCAN": 6.61, "HSE06": 7.7, "PBEsol": 5.73}, "gap_under_pressure_meV_per_GPa": {"r²SCAN": 93.1, "HSE06": 105.0, "PBEsol": 78.1}}, "lowest_form": {"charge": 4, "net_spin_μB": 0, "structure_in_r²SCAN": {"point_group_within_0.1_Å": "1", "in_words": "One Hf lies between the sites, with 1 O at 1.84 Å and 6 O at 2.17 to 2.39 Å. One Si lies between the sites, with 4 O at 1.56 to 1.73 Å. A site of Si, which in the perfect crystal has 4 neighbours at a mean 1.61 Å, is empty, with 4 O at 1.65 to 1.80 Å from its middle. The host's other largest moves are O by 0.55 Å, O by 0.40 Å, O by 0.38 Å and O by 0.33 Å.", "nearest_atoms_Å": ["Si 0.49 -0.97 -0.97", "Hf -1.10 0.86 0.90", "O 1.97 -0.50 -0.95", "O -0.12 -1.29 0.52", "O -0.51 0.35 -1.23", "O 0.07 -2.22 -2.08", "O 0.61 1.37 1.34", "O -1.57 -0.68 2.36", "O -2.23 2.78 0.69", "O -2.21 1.57 2.75", "O -2.82 0.07 -0.46"]}, "Bader_charges_and_volumes_in_r²SCAN": "Hf +2.72 e and 10.7 Å³; Si +3.34 e and 2.9 Å³; the perfect host's O -1.68 e and 17.6 Å³; the perfect host's Si +3.37 e and 2.7 Å³", "elastic_dipole_eV": {"r²SCAN": [-2.9, -10.9, 0.3, -1.4, 0.7, 1.6], "HSE06": [-5.6, -13.2, -3.2, -2.2, 0.4, 2.0], "PBEsol": [-3.9, -11.5, -0.7, -1.5, 0.6, 1.7]}, "relaxation_volume_Å3": {"r²SCAN": -20.7, "HSE06": -38.4, "PBEsol": -29.9}, "relaxation_volume_with_the_Fermi_level_at_the_conduction_band_Å3": {"r²SCAN": 39.0, "HSE06": 29.0, "PBEsol": 20.1}}, "saddle": {"charge": 4, "net_spin_μB": 0, "structure_in_r²SCAN": {"point_group_within_0.1_Å": "1", "in_words": "One Hf lies between the sites, with 1 O at 1.94 Å and 5 O at 2.10 to 2.27 Å. One O has 2 Si at 1.64 to 1.72 Å and 1 Hf at 2.15 Å, and lies 0.45 Å from a site of O, which in the perfect crystal has 2 neighbours at a mean 1.61 Å. One Si lies between the sites, with 3 O at 1.53 to 1.64 Å. A site of Si, which in the perfect crystal has 4 neighbours at a mean 1.61 Å, is empty, with 4 O at 1.61 to 1.82 Å from its middle. The host's other largest moves are O by 0.71 Å, O by 0.61 Å, Si by 0.48 Å and O by 0.41 Å.", "nearest_atoms_Å": ["Si 0.56 -1.14 0.20", "O -0.53 -0.28 -0.68", "Hf -0.63 1.81 -0.18", "O 0.01 -1.95 1.38", "O 2.06 -0.93 -0.12", "O 0.47 1.10 1.25", "Si -2.10 -0.49 -1.35", "O -0.46 3.90 0.07", "O -2.14 2.51 1.15", "O 0.55 2.76 -1.77", "O -2.21 1.15 -1.66", "O -0.51 -5.06 -5.75"]}, "Bader_charges_and_volumes_in_r²SCAN": "Hf +2.75 e and 11.1 Å³; O -1.64 e and 13.8 Å³; Si +3.29 e and 3.4 Å³", "elastic_dipole_eV": {"r²SCAN": [-3.0, 1.6, -7.7, -0.8, -1.0, 0.8], "HSE06": [-4.6, 0.1, -10.9, -1.6, -0.8, 1.6], "PBEsol": [-3.9, -0.4, -8.9, -1.6, -1.0, 0.6]}, "relaxation_volume_Å3": {"r²SCAN": -11.1, "HSE06": -23.7, "PBEsol": -20.8}, "relaxation_volume_with_the_Fermi_level_at_the_conduction_band_Å3": {"r²SCAN": 48.6, "HSE06": 43.6, "PBEsol": 29.2}}, "hop": {"largest_moves_between_its_ends": "Si by (0.2, 1.0, 0.9) Å", "barrier_eV": {"r²SCAN": 1.07, "HSE06": 0.98, "PBEsol": 1.04}, "migration_dipole_eV": {"r²SCAN": [3.8, 8.4, -8.1, -0.8, -1.0, 0.8], "HSE06": [4.8, 9.4, -7.7, -1.6, -0.8, 1.6], "PBEsol": [3.7, 7.2, -8.3, -1.6, -1.0, 0.6]}, "migration_volume_Å3": {"r²SCAN": 9.2, "HSE06": 14.2, "PBEsol": 8.6}, "slopes_of_the_barrier": {"meV_per_%_of_biaxial_strain": {"(0 0 1)": {"r²SCAN": -140, "HSE06": -153, "PBEsol": -123}}, "meV_per_%_of_strain_under_uniaxial_stress": {"[1 0 0]": {"r²SCAN": -34, "HSE06": -55, "PBEsol": -39}, "[1 1 0]": {"r²SCAN": -82, "HSE06": -100, "PBEsol": -69}, "[0 1 0]": {"r²SCAN": -60, "HSE06": -66, "PBEsol": -50}}}, "classical_rates_with_an_assumed_prefactor_of_1e13_per_s": {"at_400_°C": {"log10_of_hops_per_s": {"r²SCAN": 5.0, "HSE06": 5.6, "PBEsol": 5.2}, "factor_at_1_GPa_of_pressure": {"r²SCAN": 0.37, "HSE06": 0.22, "PBEsol": 0.4}, "range_of_the_methods_in_decades": 0.6}}}, "agreement_of_the_methods": "Each of the defect's volumes and slopes has 3 methods. Of the 9 that aren't close to zero, they agree on every sign, and their range is a median 39% of the largest size. With r²SCAN in a supercell of 288 sites with its own shape and k-point, the migration volume is 11.3 Å³ against 9.2, which differs by 16% of the host's volume per atom. Its dipole's components change by up to 1.2 eV and its principal values by 1.1, of at most 8.6. The barrier there is 1.05 eV against 1.07, a change of 1%.", "series_in_r²SCAN": {"hydrostatic_pressure": {"volume_change_%": [-1.5, 0.0, 1.5], "pressure_GPa": [0.59, 0.0, -0.55], "lowest_form": {"mean_distance_from_Hf_to_its_1_nearest_O_Å": [1.845, 1.845, 1.845]}, "saddle": {"mean_distance_from_Hf_to_its_4_nearest_O_Å": [2.08, 2.082, 2.084]}, "barrier_eV": [1.099, 1.068, 1.033]}, "biaxial_strain_on_(0 0 1)": {"strain_%": [-2.0, -1.0, 0.0, 1.0, 2.0], "stress_GPa": [-2.01, -0.96, 0.0, 0.89, 1.7], "volume_change_per_unit_strain": 1.77, "lowest_form": {"mean_distance_from_Hf_to_its_1_nearest_O_Å": [1.843, 1.844, 1.845, 1.846, 1.847]}, "saddle": {"mean_distance_from_Hf_to_its_4_nearest_O_Å": [2.074, 2.078, 2.082, 2.086, 2.089]}, "barrier_eV": [1.323, 1.202, 1.068, 0.921, 0.762]}, "uniaxial_stress_along_[1 0 0]_unless_another_is_named": {"strain_%": [-1.0, 0.0, 1.0], "stress_GPa": [-0.77, 0.0, 0.77], "volume_change_per_unit_strain": 0.74, "lowest_form": {"direction": ["[0 1 0]", null, "[1 0 0]"], "mean_distance_from_Hf_to_its_1_nearest_O_Å": [1.846, 1.845, 1.846]}, "saddle": {"direction": ["[1 0 0]", null, "[1 1 0]"], "mean_distance_from_Hf_to_its_4_nearest_O_Å": [2.083, 2.082, 2.085]}, "barrier_eV": [1.135, 1.068, 1.035]}}, "run_times": ["r²SCAN relaxation and search for lower states of the perfect supercell, in the DFT code (144 atoms): 97 s on 8 vCPUs (AMD EPYC).", "r²SCAN relaxation and search for lower states, in the DFT code (145 atoms): 134 s on 8 vCPUs (AMD EPYC).", "r²SCAN relaxations and searches for lower states under strain of the perfect supercell, in the DFT code, 5 runs (144 atoms): 147 to 279 s each on 8 vCPUs (AMD EPYC).", "r²SCAN relaxations and searches for lower states under strain, in the DFT code (145 atoms): 916 s on 8 vCPUs (AMD EPYC).", "r²SCAN saddle search and search for lower states, in the DFT code (145 atoms): 571 s on 8 vCPUs (AMD EPYC).", "r²SCAN saddle searches and searches for lower states under strain, in the DFT code (145 atoms): 890 s on 8 vCPUs (AMD EPYC).", "HSE06 relaxation and search for lower states of the perfect supercell, in the DFT code (144 atoms): 24 s on one H200.", "HSE06 relaxation and search for lower states, in the DFT code (145 atoms): 26 s on one H100.", "HSE06 saddle search and search for lower states, in the DFT code (145 atoms): 39 s on one H200.", "PBEsol relaxation and search for lower states of the perfect supercell, in the DFT code (144 atoms): 44 s on 8 vCPUs (AMD EPYC).", "PBEsol relaxation and search for lower states, in the DFT code (145 atoms): 59 s on 8 vCPUs (AMD EPYC).", "PBEsol saddle search and search for lower states, in the DFT code (145 atoms): 166 s on 8 vCPUs (Intel Xeon).", "r²SCAN relaxation and search for lower states of the perfect supercell, in the DFT code (288 atoms): 246 s on 16 vCPUs (AMD EPYC).", "r²SCAN relaxation and search for lower states, in the DFT code (289 atoms): 378 s on 16 vCPUs (Intel Xeon).", "r²SCAN saddle search and search for lower states, in the DFT code (289 atoms): 5,084 s on 16 vCPUs (Intel Xeon)."]}